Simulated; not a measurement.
{"film": "amorphous GeSe₂", "gas": "H₂", "bond": "Ge–Se", "reaction": "Ge–Se + H₂ → Ge–H + H–Se", "method": "Plane-wave PAW DFT in VASP 6.6.1, at Γ, in fixed periodic cells with one molecule and no spin. The learned potential PET-MAD, with D3(BJ), proposed paths from each bond's roomiest sides, chose the bonds that DFT repeats, and chose the optimiser's steps. r²SCAN+rVV10 converged every minimum and saddle on its own forces at 400 eV, and relaxed down both sides of each saddle. Vibrations, and the energies that an outcome or a doubt quotes, are also at those settings. The other energies are single points at those structures, at 600 eV and with harder PAW datasets for most non-metals, in r²SCAN+rVV10, r²SCAN, rev-vdW-DF2 and PBE0-D3(BJ), of which the last three may prefer other structures. The top and the products were also tried as a triplet and with opposed spins, in r²SCAN+rVV10.", "cells": "The film is modelled by 6 periodic cells, with no surface, which were chosen from 10 for a low energy and a wide gap. First a learned NEP potential quenched them from the melt at a median of about 0.5 K/ps under 0.3 GPa, and the learned PET-MAD-S 1.6 annealed those. r²SCAN, in an earlier build of our DFT code, then aged each by keeping whichever of over 100 local disturbances lowered it, and r²SCAN+rVV10 relaxed it to zero stress. This record uses 3 of them, with their atoms relaxed again in VASP.", "atoms_in_a_cell": {"Ge": 34, "Se": 68}, "check_against_measurements": "These reactions missed our check against the literature, which is thin, and covers only H₂O and H₂ at Si–O, Ge–O, Si–Si and Si–N. With zero-point energies, r²SCAN+rVV10's lowest energies of reaction were 0.5 to 1.6 eV under four measured enthalpies, in silica, a sodium silicate and amorphous silicon, with one sign right. That mean error of 1.1 eV, or 530% of their size, misses both our first mark of 35% and the looser 0.3 eV that replaced it. Looking afterwards, we found each measured value between our lowest and typical ones, so these quickly made cells' most strained bonds are probably weaker than those that such measurements see. Only two of three measured orders were right, as H₂ came out harder to free from silicon than from its nitride. Two barriers met their mark of 25% on average, which says little: H₂'s release from silicon was 36% too high, and SiO₂'s typical barrier for H₂O matched a value that a model only extrapolates from the growth of cracks.", "known_errors": "In 14 such reactions of small molecules, all four functionals put the top too low against CCSD(T), by 0.16 to 0.23 eV on average (12 to 18%). So their agreement doesn't bound the error, and a rate may be 10³ to 10⁴ times too high at 25 °C, though tunnelling would raise the true one. Their energies of reaction were 0.03 to 0.05 eV off (4 to 8%). At 26 bonds in films, none of them a sulphide or selenide, our second DFT code agreed in r²SCAN+rVV10 to about 0.01 eV (1 to 2%). So did a 2×2×2 mesh, but for In₂O₃ and silicon's Si–Si, where it was 0.05 to 0.08 eV higher (3 to 13%). The search can miss the molecule's lowest pose near a bond, which leaves a barrier too low. The rest is by the learned potential. In a cell twice as wide, tops moved by 0.05 eV on average (3%) and products by 0.08 eV (13%), mostly down. The choice of random bonds leaves a typical value unsure by about 0.2 eV (11% of a top, and 27% of an energy of reaction), and a lowest value depends on these cells' few most strained bonds. In eight cases of silicon's compounds with no metal, a search with twice the effort moved no lowest or median top or energy of reaction by over 0.07 eV (7% of their mean size).", "definitions": "The molecule H–Y splits across one of the film's bonds M–X, to give M–Y and X–H. Here M is Ge, X is Se, and Y is the molecule's other H. Energies over the free gas include the strain of making room in a cell of fixed volume, which a surface would spare, and which can outweigh the bonds' own energies in a dense film or for a large molecule. The molecule reacts alone, inside the film. A second molecule, a surface, a charge or a radical can lower the barrier greatly. Other reactions, as where H goes to an atom that isn't bonded to M, weren't searched, and may be easier or end lower. These products too may lie lower once they have moved further apart. The top is the path's highest saddle, and the barrier counts from the lowest minimum found before it, which is usually the intact molecule near the bond or bound to M. Its way through the film to that minimum isn't included, and may be the slower step. The potential also proposed other forms of the molecule and of the products near the path's two ends, and the ways between those and the path weren't followed. The energy of reaction is that of the products' lowest form found. Where the film relaxed lower once the gas was taken away, energies count from that. Rates are for one bond, by harmonic transition-state theory, with no tunnelling or back reaction. Only the molecule, M, X and X's own H vibrate, none more softly than 60 cm⁻¹. A prefactor goes with the barrier as given, and so holds the zero-point term. The rate at 1 bar is the rate once there times the chance that a molecule is there, in equilibrium with an ideal gas, and free energies have each gas at 1 bar. The film needn't last at these temperatures.", "search": "The cells have 393 such bonds. The potential searched 24 at random, and 24 more whose tops or products were their cell's lowest in a quicker look at the rest. At the random ones it found a saddle at 23 and other bonds reacting too or instead at 1. Those counts aren't DFT's.", "summary_eV": {"the lowest top over the free gas": {"r²SCAN+rVV10": 0.89, "r²SCAN": 0.98, "rev-vdW-DF2": 0.77, "PBE0-D3(BJ)": 0.81, "note": "The path's stretches weren't all joined by saddles' own descents, so it may have a further hump."}, "the barrier at the bond with the lowest top": {"r²SCAN+rVV10": 0.68, "r²SCAN": 0.69, "rev-vdW-DF2": 0.56, "PBE0-D3(BJ)": 0.7, "note": "A rearrangement of the film's own is taken out of it. The path's stretches weren't all joined by saddles' own descents, so it may have a further hump. "}, "the lowest energy of reaction": {"r²SCAN+rVV10": 0.03, "r²SCAN": 0.1, "rev-vdW-DF2": 0.1, "PBE0-D3(BJ)": -0.03}, "a typical top over the free gas": {"r²SCAN+rVV10": 1.77, "r²SCAN": 1.88, "rev-vdW-DF2": 1.58, "PBE0-D3(BJ)": 1.8, "note": "It's over 3 bonds."}, "a typical barrier": {"r²SCAN+rVV10": 1.76, "r²SCAN": 1.79, "rev-vdW-DF2": 1.59, "PBE0-D3(BJ)": 1.85, "note": "It's over 3 bonds."}, "a typical energy of reaction": {"r²SCAN+rVV10": 0.72, "r²SCAN": 0.82, "rev-vdW-DF2": 0.75, "PBE0-D3(BJ)": 0.59, "note": "It's over 3 bonds. A rearrangement of the film's own is taken out of it."}}, "methods_agree_on": {"the sign of the lowest energy of reaction": false, "the sign of a typical energy of reaction": true, "the order of the bonds' tops": false, "the order of their energies of reaction": true}, "bonds": [{"cell": 1, "atoms_M_and_X": [19, 72], "chosen_for": "a low top", "outcome": "The path has 2 saddles. With the rest of the film held, the reacting atoms have no unstable vibration at the top, so their softest stands in for it, and any rate is rougher. By its atoms' positions, the film at the minimum before the top is in another of this cell's known forms, which with no gas lies 0.18 eV under this bond's reference, so that energy counts from that form. The steps' energies, and any difference from the path's start or end, don't allow for that.", "over_the_free_gas_and_the_bare_film_eV": {"before the top": {"r²SCAN+rVV10": 0.2, "r²SCAN": 0.29, "rev-vdW-DF2": 0.21, "PBE0-D3(BJ)": 0.11}, "top": {"r²SCAN+rVV10": 0.89, "r²SCAN": 0.98, "rev-vdW-DF2": 0.77, "PBE0-D3(BJ)": 0.81}, "products": {"r²SCAN+rVV10": 0.62, "r²SCAN": 0.72, "rev-vdW-DF2": 0.7, "PBE0-D3(BJ)": 0.52}}, "barrier_eV": {"r²SCAN+rVV10": 0.68, "r²SCAN": 0.69, "rev-vdW-DF2": 0.56, "PBE0-D3(BJ)": 0.7}, "r²SCAN+rVV10": {"zero-point_energies_to_add_eV": {"before the top": 0.1, "top": 0.09, "products": 0.11}, "each_step's_start,_saddle_and_end_over_the_path's_start,_at_the_search's_settings,_eV": [[-0.19, 0.67, 0.67], [0.67, 0.67, 0.4]], "bare_film": {"M's_neighbours_Å": "Se 2.55, Se 2.56", "X's_neighbours_Å": "Ge 2.31, Ge 2.56", "angles_at_X_from_M_degrees": [111], "distances_Å": {"M–X": 2.56}, "Bader_charges": {"M": 0.72, "X": -0.56}, "gap_at_Γ_eV": {"r²SCAN+rVV10": 1.29, "PBE0-D3(BJ)": 2.59}}, "before the top": {"distances_Å": {"M–X": 2.56, "M–Y": 3.21, "Y–H": 0.75, "X–H": 2.79}, "Bader_charges": {"M": 0.73, "X": -0.55, "Y": -0.04, "H": 0.0}, "Y's_neighbours_Å": "H 0.75", "gap_at_Γ_eV": {"r²SCAN+rVV10": 1.26, "PBE0-D3(BJ)": 2.58}}, "top": {"distances_Å": {"M–X": 4.6, "M–Y": 2.62, "Y–H": 0.76, "X–H": 2.66}, "Bader_charges": {"M": 0.75, "X": -0.57, "Y": -0.06, "H": 0.02}, "other_bonds_changed": {"made": {"Ge(M)–Se": 2}}, "gap_at_Γ_eV": {"r²SCAN+rVV10": 1.13, "PBE0-D3(BJ)": 2.28}}, "products": {"distances_Å": {"M–X": 4.33, "M–Y": 1.6, "Y–H": 1.93, "X–H": 1.49}, "Bader_charges": {"M": 0.68, "X": -0.16, "Y": -0.37, "H": -0.02}, "Y's_neighbours_Å": "Ge 1.60", "other_bonds_changed": {"made": {"Ge(M)–Se": 1}}, "gap_at_Γ_eV": {"r²SCAN+rVV10": 1.25, "PBE0-D3(BJ)": 2.55}}, "atoms_about_M_at_the_top_Å": "Ge(M) 0.00 0.00 0.00; Se 0.36 2.46 -0.33; H(Y) -1.95 -0.29 -1.73; H(H) -2.14 0.45 -1.69; Se 1.45 0.25 2.34; Se 1.97 -1.03 -1.74; Se -2.47 0.89 1.45; Se -3.63 -2.55 -0.78; Se(X) -3.37 2.79 -1.43; Ge -3.89 2.78 -3.59", "rates": {"25 °C": {"log10_prefactor_per_s": 12.5, "log10_rate_once_there_per_s": 1.0, "log10_rate_at_1_bar_per_s": -9.0, "its_range_over_the_methods": [-10.7, -7.1], "free_energy_of_reaction_eV": 1.01}, "400 °C": {"log10_prefactor_per_s": 12.4, "log10_rate_once_there_per_s": 7.4, "log10_rate_at_1_bar_per_s": -0.1, "its_range_over_the_methods": [-0.8, 0.8], "free_energy_of_reaction_eV": 1.46}, "900 °C": {"log10_prefactor_per_s": 12.4, "log10_rate_once_there_per_s": 9.5, "log10_rate_at_1_bar_per_s": 3.1, "its_range_over_the_methods": [2.7, 3.6], "free_energy_of_reaction_eV": 2.05}}}, "doubts": ["Some of these results are doubtful; see the notes after them."], "notes_on_the_results": {"doubts": ["The path's stretches weren't all joined by saddles' own descents, so it may have a further hump."]}}, {"cell": 1, "atoms_M_and_X": [29, 87], "chosen_for": "being typical", "outcome": "The path has one saddle. By its atoms' positions, the film at the products is in another of this cell's known forms, which with no gas lies 0.18 eV under this bond's reference, so that energy counts from that form. The steps' energies, and any difference from the path's start or end, don't allow for that.", "over_the_free_gas_and_the_bare_film_eV": {"before the top": {"r²SCAN+rVV10": 0.21, "r²SCAN": 0.3, "rev-vdW-DF2": 0.21, "PBE0-D3(BJ)": 0.12}, "top": {"r²SCAN+rVV10": 1.74, "r²SCAN": 1.86, "rev-vdW-DF2": 1.66, "PBE0-D3(BJ)": 1.76}, "products": {"r²SCAN+rVV10": 0.61, "r²SCAN": 0.73, "rev-vdW-DF2": 0.64, "PBE0-D3(BJ)": 0.51}}, "barrier_eV": {"r²SCAN+rVV10": 1.53, "r²SCAN": 1.56, "rev-vdW-DF2": 1.44, "PBE0-D3(BJ)": 1.64}, "r²SCAN+rVV10": {"zero-point_energies_to_add_eV": {"before the top": 0.09, "top": 0.06, "products": 0.13}, "top's_imaginary_wavenumber_with_the_rest_of_the_film_held_per_cm": 765, "bare_film": {"M's_neighbours_Å": "Se 2.36, Se 2.37, Se 2.38, Se 2.41", "X's_neighbours_Å": "Ge 2.35, Ge 2.36", "angles_at_X_from_M_degrees": [102], "distances_Å": {"M–X": 2.36}, "Bader_charges": {"M": 0.96, "X": -0.49}, "gap_at_Γ_eV": {"r²SCAN+rVV10": 1.29, "PBE0-D3(BJ)": 2.59}}, "before the top": {"distances_Å": {"M–X": 2.37, "M–Y": 3.17, "Y–H": 0.75, "X–H": 2.89}, "Bader_charges": {"M": 0.96, "X": -0.47, "Y": -0.03, "H": -0.01}, "Y's_neighbours_Å": "H 0.75", "gap_at_Γ_eV": {"r²SCAN+rVV10": 1.3, "PBE0-D3(BJ)": 2.56}}, "top": {"distances_Å": {"M–X": 2.95, "M–Y": 1.87, "Y–H": 0.87, "X–H": 2.01}, "Bader_charges": {"M": 1.06, "X": -0.57, "Y": -0.2, "H": 0.15}, "gap_at_Γ_eV": {"r²SCAN+rVV10": 1.12, "PBE0-D3(BJ)": 2.39}}, "products": {"distances_Å": {"M–X": 3.2, "M–Y": 1.53, "Y–H": 2.43, "X–H": 1.47}, "Bader_charges": {"M": 1.08, "X": -0.19, "Y": -0.26, "H": -0.03}, "Y's_neighbours_Å": "Ge 1.53", "gap_at_Γ_eV": {"r²SCAN+rVV10": 1.35, "PBE0-D3(BJ)": 2.57}}, "atoms_about_M_at_the_top_Å": "Ge(M) 0.00 0.00 0.00; H(Y) -1.44 -0.34 1.14; H(H) -1.84 0.38 0.84; Se -0.59 0.18 -2.24; Se 1.40 1.62 0.98; Se 1.03 -2.00 0.75; Se(X) -2.16 1.98 -0.33; Ge -1.77 3.57 1.27; Se -4.48 -0.04 2.09", "rates": {"25 °C": {"log10_prefactor_per_s": 12.8, "log10_rate_once_there_per_s": -13.0, "log10_rate_at_1_bar_per_s": -22.6, "its_range_over_the_methods": [-24.6, -21.2], "free_energy_of_reaction_eV": 1.02}, "400 °C": {"log10_prefactor_per_s": 12.3, "log10_rate_once_there_per_s": 0.9, "log10_rate_at_1_bar_per_s": -6.1, "its_range_over_the_methods": [-7.0, -5.5], "free_energy_of_reaction_eV": 1.46}, "900 °C": {"log10_prefactor_per_s": 12.1, "log10_rate_once_there_per_s": 5.5, "log10_rate_at_1_bar_per_s": -0.4, "its_range_over_the_methods": [-0.9, 0.0], "free_energy_of_reaction_eV": 2.03}}}}, {"cell": 2, "atoms_M_and_X": [12, 35], "chosen_for": "a low top", "outcome": "The path has one saddle.", "over_the_free_gas_and_the_bare_film_eV": {"before the top": {"r²SCAN+rVV10": 0.11, "r²SCAN": 0.19, "rev-vdW-DF2": 0.08, "PBE0-D3(BJ)": 0.06}, "top": {"r²SCAN+rVV10": 1.01, "r²SCAN": 1.1, "rev-vdW-DF2": 1.03, "PBE0-D3(BJ)": 1.02}, "products": {"r²SCAN+rVV10": 0.54, "r²SCAN": 0.61, "rev-vdW-DF2": 0.62, "PBE0-D3(BJ)": 0.48}}, "barrier_eV": {"r²SCAN+rVV10": 0.91, "r²SCAN": 0.91, "rev-vdW-DF2": 0.95, "PBE0-D3(BJ)": 0.96}, "r²SCAN+rVV10": {"zero-point_energies_to_add_eV": {"before the top": 0.08, "top": 0.08, "products": 0.13}, "top's_imaginary_wavenumber_with_the_rest_of_the_film_held_per_cm": 121, "bare_film": {"M's_neighbours_Å": "Se 2.50, Se 2.52, Se 2.53", "X's_neighbours_Å": "Ge 2.32, Ge 2.53", "angles_at_X_from_M_degrees": [89], "distances_Å": {"M–X": 2.53}, "Bader_charges": {"M": 0.7, "X": -0.55}, "gap_at_Γ_eV": {"r²SCAN+rVV10": 1.28, "PBE0-D3(BJ)": 2.39}}, "before the top": {"distances_Å": {"M–X": 2.55, "M–Y": 3.81, "Y–H": 0.75, "X–H": 2.75}, "Bader_charges": {"M": 0.69, "X": -0.55, "Y": -0.04, "H": 0.01}, "Y's_neighbours_Å": "H 0.75", "gap_at_Γ_eV": {"r²SCAN+rVV10": 1.27, "PBE0-D3(BJ)": 2.4}}, "top": {"distances_Å": {"M–X": 4.5, "M–Y": 2.02, "Y–H": 0.8, "X–H": 2.24}, "Bader_charges": {"M": 0.75, "X": -0.55, "Y": -0.16, "H": 0.11}, "gap_at_Γ_eV": {"r²SCAN+rVV10": 1.41, "PBE0-D3(BJ)": 2.53}}, "products": {"distances_Å": {"M–X": 4.15, "M–Y": 1.53, "Y–H": 3.29, "X–H": 1.48}, "Bader_charges": {"M": 0.96, "X": -0.16, "Y": -0.26, "H": -0.04}, "Y's_neighbours_Å": "Ge 1.53", "gap_at_Γ_eV": {"r²SCAN+rVV10": 1.25, "PBE0-D3(BJ)": 2.31}}, "atoms_about_M_at_the_top_Å": "Ge(M) 0.00 0.00 0.00; H(Y) 0.38 1.63 -1.13; Se 1.02 -1.83 -1.23; Se -2.14 -0.03 -1.24; H(H) 0.97 1.68 -1.68; Se -1.52 0.95 2.32; Ge 3.57 2.22 -0.82; Se(X) 2.81 1.97 -2.91", "rates": {"25 °C": {"log10_prefactor_per_s": 12.4, "log10_rate_once_there_per_s": -2.9, "log10_rate_at_1_bar_per_s": -10.6, "its_range_over_the_methods": [-12.1, -10.6], "free_energy_of_reaction_eV": 0.95}, "400 °C": {"log10_prefactor_per_s": 12.2, "log10_rate_once_there_per_s": 5.4, "log10_rate_at_1_bar_per_s": -0.7, "its_range_over_the_methods": [-1.3, -0.7], "free_energy_of_reaction_eV": 1.39}, "900 °C": {"log10_prefactor_per_s": 12.1, "log10_rate_once_there_per_s": 8.2, "log10_rate_at_1_bar_per_s": 2.8, "its_range_over_the_methods": [2.4, 2.8], "free_energy_of_reaction_eV": 1.97}}}}, {"cell": 2, "atoms_M_and_X": [19, 52], "chosen_for": "low products", "outcome": "The path has one saddle.", "over_the_free_gas_and_the_bare_film_eV": {"before the top": {"r²SCAN+rVV10": 0.28, "r²SCAN": 0.37, "rev-vdW-DF2": 0.32, "PBE0-D3(BJ)": 0.17}, "top": {"r²SCAN+rVV10": 1.55, "r²SCAN": 1.65, "rev-vdW-DF2": 1.38, "PBE0-D3(BJ)": 1.6}, "products": {"r²SCAN+rVV10": 0.03, "r²SCAN": 0.1, "rev-vdW-DF2": 0.1, "PBE0-D3(BJ)": -0.03}}, "barrier_eV": {"r²SCAN+rVV10": 1.27, "r²SCAN": 1.27, "rev-vdW-DF2": 1.06, "PBE0-D3(BJ)": 1.43}, "r²SCAN+rVV10": {"zero-point_energies_to_add_eV": {"before the top": 0.11, "top": 0.08, "products": 0.13}, "top's_imaginary_wavenumber_with_the_rest_of_the_film_held_per_cm": 5, "bare_film": {"M's_neighbours_Å": "Se 2.36, Se 2.38, Se 2.38, Se 2.40", "X's_neighbours_Å": "Ge 2.40, Ge 2.40", "angles_at_X_from_M_degrees": [79], "distances_Å": {"M–X": 2.4}, "Bader_charges": {"M": 0.99, "X": -0.5}, "gap_at_Γ_eV": {"r²SCAN+rVV10": 1.28, "PBE0-D3(BJ)": 2.39}}, "before the top": {"distances_Å": {"M–X": 2.4, "M–Y": 3.85, "Y–H": 0.75, "X–H": 2.81}, "Bader_charges": {"M": 0.98, "X": -0.51, "Y": -0.04, "H": 0.01}, "Y's_neighbours_Å": "H 0.75", "gap_at_Γ_eV": {"r²SCAN+rVV10": 1.26, "PBE0-D3(BJ)": 2.38}}, "top": {"distances_Å": {"M–X": 3.94, "M–Y": 2.84, "Y–H": 0.76, "X–H": 2.61}, "Bader_charges": {"M": 0.92, "X": -0.59, "Y": -0.07, "H": 0.03}, "gap_at_Γ_eV": {"r²SCAN+rVV10": 0.79, "PBE0-D3(BJ)": 1.85}}, "products": {"distances_Å": {"M–X": 3.8, "M–Y": 1.53, "Y–H": 2.63, "X–H": 1.48}, "Bader_charges": {"M": 1.07, "X": -0.18, "Y": -0.25, "H": -0.03}, "Y's_neighbours_Å": "Ge 1.53", "gap_at_Γ_eV": {"r²SCAN+rVV10": 1.31, "PBE0-D3(BJ)": 2.4}}, "atoms_about_M_at_the_top_Å": "Ge(M) 0.00 0.00 0.00; Se 1.13 -1.36 -1.44; Se -0.57 -1.00 1.99; Se 0.19 2.30 -0.27; H(Y) -2.30 -1.49 -0.75; H(H) -2.35 -1.01 -1.33; Ge 0.13 -0.38 -3.53; Se(X) -1.92 0.51 -3.41; Se -0.83 -4.02 -0.86; Se -4.24 -1.14 1.20", "rates": {"25 °C": {"log10_prefactor_per_s": 13.3, "log10_rate_once_there_per_s": -8.3, "log10_rate_at_1_bar_per_s": -19.7, "its_range_over_the_methods": [-21.2, -16.7], "free_energy_of_reaction_eV": 0.44}, "400 °C": {"log10_prefactor_per_s": 13.1, "log10_rate_once_there_per_s": 3.6, "log10_rate_at_1_bar_per_s": -4.5, "its_range_over_the_methods": [-5.1, -3.1], "free_energy_of_reaction_eV": 0.88}, "900 °C": {"log10_prefactor_per_s": 13.1, "log10_rate_once_there_per_s": 7.6, "log10_rate_at_1_bar_per_s": 0.9, "its_range_over_the_methods": [0.5, 1.6], "free_energy_of_reaction_eV": 1.46}}}}, {"cell": 2, "atoms_M_and_X": [34, 51], "chosen_for": "being typical", "outcome": "The path has one saddle. The products' lowest form is 0.13 eV under the path's own end.", "over_the_free_gas_and_the_bare_film_eV": {"before the top": {"r²SCAN+rVV10": -0.1, "r²SCAN": -0.02, "rev-vdW-DF2": -0.12, "PBE0-D3(BJ)": -0.14}, "top": {"r²SCAN+rVV10": 1.81, "r²SCAN": 1.92, "rev-vdW-DF2": 1.59, "PBE0-D3(BJ)": 1.85}, "products": {"r²SCAN+rVV10": 0.87, "r²SCAN": 0.96, "rev-vdW-DF2": 0.91, "PBE0-D3(BJ)": 0.74}}, "barrier_eV": {"r²SCAN+rVV10": 1.91, "r²SCAN": 1.94, "rev-vdW-DF2": 1.71, "PBE0-D3(BJ)": 1.99}, "r²SCAN+rVV10": {"zero-point_energies_to_add_eV": {"before the top": 0.02, "top": 0.1, "products": 0.14}, "top's_imaginary_wavenumber_with_the_rest_of_the_film_held_per_cm": 226, "bare_film": {"M's_neighbours_Å": "Se 2.37, Se 2.38, Se 2.38, Se 2.39", "X's_neighbours_Å": "Ge 2.37, Ge 2.38", "angles_at_X_from_M_degrees": [80], "distances_Å": {"M–X": 2.38}, "Bader_charges": {"M": 1.0, "X": -0.5}, "gap_at_Γ_eV": {"r²SCAN+rVV10": 1.28, "PBE0-D3(BJ)": 2.39}}, "before the top": {"distances_Å": {"M–X": 2.38, "M–Y": 4.14, "Y–H": 0.75, "X–H": 3.62}, "Bader_charges": {"M": 1.0, "X": -0.51, "Y": 0.0, "H": -0.01}, "Y's_neighbours_Å": "H 0.75", "gap_at_Γ_eV": {"r²SCAN+rVV10": 1.28, "PBE0-D3(BJ)": 2.4}}, "top": {"distances_Å": {"M–X": 3.89, "M–Y": 1.97, "Y–H": 0.82, "X–H": 2.04}, "Bader_charges": {"M": 0.98, "X": -0.51, "Y": -0.19, "H": 0.13}, "other_bonds_changed": {"made": {"Ge(M)–Se": 1}}, "gap_at_Γ_eV": {"r²SCAN+rVV10": 1.2, "PBE0-D3(BJ)": 2.32}}, "products": {"distances_Å": {"M–X": 3.21, "M–Y": 1.54, "Y–H": 4.09, "X–H": 1.48}, "Bader_charges": {"M": 1.1, "X": -0.19, "Y": -0.27, "H": -0.02}, "Y's_neighbours_Å": "Ge 1.54", "gap_at_Γ_eV": {"r²SCAN+rVV10": 1.29, "PBE0-D3(BJ)": 2.41}}, "atoms_about_M_at_the_top_Å": "Ge(M) 0.00 0.00 0.00; H(Y) 1.20 1.56 0.06; Se -1.81 1.49 -0.02; Se 1.04 -0.88 -1.93; Se 1.56 -0.57 1.73; H(H) 1.26 1.94 -0.66; Se -1.42 -2.42 -0.03; Ge 2.42 -1.74 -0.17; Ge -1.13 2.91 -1.93; Se(X) 1.06 2.78 -2.51", "rates": {"25 °C": {"log10_prefactor_per_s": 9.2, "log10_rate_once_there_per_s": -23.1, "log10_rate_at_1_bar_per_s": -24.7, "its_range_over_the_methods": [-26.5, -20.9], "free_energy_of_reaction_eV": 1.3}, "400 °C": {"log10_prefactor_per_s": 9.1, "log10_rate_once_there_per_s": -5.2, "log10_rate_at_1_bar_per_s": -7.2, "its_range_over_the_methods": [-8.0, -5.5], "free_energy_of_reaction_eV": 1.76}, "900 °C": {"log10_prefactor_per_s": 9.0, "log10_rate_once_there_per_s": 0.8, "log10_rate_at_1_bar_per_s": -1.1, "its_range_over_the_methods": [-1.6, -0.2], "free_energy_of_reaction_eV": 2.37}}}}, {"cell": 3, "atoms_M_and_X": [28, 92], "chosen_for": "being typical", "no_result": "r²SCAN+rVV10 gave no result here. Other bonds reacted."}, {"cell": 3, "atoms_M_and_X": [30, 85], "chosen_for": "being typical", "outcome": "The path has one saddle.", "over_the_free_gas_and_the_bare_film_eV": {"before the top": {"r²SCAN+rVV10": -0.1, "r²SCAN": -0.02, "rev-vdW-DF2": -0.11, "PBE0-D3(BJ)": -0.14}, "top": {"r²SCAN+rVV10": 1.75, "r²SCAN": 1.86, "rev-vdW-DF2": 1.5, "PBE0-D3(BJ)": 1.79}, "products": {"r²SCAN+rVV10": 0.67, "r²SCAN": 0.78, "rev-vdW-DF2": 0.7, "PBE0-D3(BJ)": 0.51}}, "barrier_eV": {"r²SCAN+rVV10": 1.84, "r²SCAN": 1.88, "rev-vdW-DF2": 1.61, "PBE0-D3(BJ)": 1.92}, "r²SCAN+rVV10": {"zero-point_energies_to_add_eV": {"before the top": 0.04, "top": 0.09, "products": 0.13}, "top's_imaginary_wavenumber_with_the_rest_of_the_film_held_per_cm": 223, "bare_film": {"M's_neighbours_Å": "Se 2.37, Se 2.38, Se 2.39, Se 2.39", "X's_neighbours_Å": "Ge 2.37, Ge 2.39", "angles_at_X_from_M_degrees": [98], "distances_Å": {"M–X": 2.37}, "Bader_charges": {"M": 0.99, "X": -0.49}, "gap_at_Γ_eV": {"r²SCAN+rVV10": 1.04, "PBE0-D3(BJ)": 2.25}}, "before the top": {"distances_Å": {"M–X": 2.38, "M–Y": 3.62, "Y–H": 0.75, "X–H": 3.43}, "Bader_charges": {"M": 0.99, "X": -0.49, "Y": -0.02, "H": 0.0}, "Y's_neighbours_Å": "H 0.75", "gap_at_Γ_eV": {"r²SCAN+rVV10": 1.03, "PBE0-D3(BJ)": 2.25}}, "top": {"distances_Å": {"M–X": 4.38, "M–Y": 2.07, "Y–H": 0.8, "X–H": 2.13}, "Bader_charges": {"M": 1.0, "X": -0.53, "Y": -0.18, "H": 0.12}, "other_bonds_changed": {"made": {"Ge(M)–Se": 1}}, "gap_at_Γ_eV": {"r²SCAN+rVV10": 1.05, "PBE0-D3(BJ)": 2.26}}, "products": {"distances_Å": {"M–X": 3.59, "M–Y": 1.53, "Y–H": 3.71, "X–H": 1.48}, "Bader_charges": {"M": 1.06, "X": -0.14, "Y": -0.26, "H": -0.06}, "Y's_neighbours_Å": "Ge 1.53", "gap_at_Γ_eV": {"r²SCAN+rVV10": 1.06, "PBE0-D3(BJ)": 2.27}}, "atoms_about_M_at_the_top_Å": "Ge(M) 0.00 0.00 0.00; H(Y) -1.58 -0.91 -0.97; Se -0.04 -1.06 2.09; Se 1.01 -0.67 -2.04; Se -1.63 1.73 -0.14; H(H) -2.07 -1.41 -0.57; Se 1.94 1.71 0.37; Se(X) -3.22 -2.95 0.35; Ge -1.50 -4.27 -0.30", "rates": {"25 °C": {"log10_prefactor_per_s": 10.5, "log10_rate_once_there_per_s": -20.6, "log10_rate_at_1_bar_per_s": -23.3, "its_range_over_the_methods": [-25.2, -19.1], "free_energy_of_reaction_eV": 1.08}, "400 °C": {"log10_prefactor_per_s": 10.4, "log10_rate_once_there_per_s": -3.4, "log10_rate_at_1_bar_per_s": -6.4, "its_range_over_the_methods": [-7.2, -4.6], "free_energy_of_reaction_eV": 1.51}, "900 °C": {"log10_prefactor_per_s": 10.3, "log10_rate_once_there_per_s": 2.4, "log10_rate_at_1_bar_per_s": -0.6, "its_range_over_the_methods": [-1.1, 0.5], "free_energy_of_reaction_eV": 2.08}}}}], "run_times": ["r²SCAN+rVV10 relaxation of the film alone, in VASP, 3 runs (102 atoms): 829 to 2,407 s each on 16 vCPUs (Intel Xeon).", "a search for the reaction's paths with the learned potential PET-MAD and D3(BJ), 3 runs (104 atoms): 2,257 to 6,589 s each on 8 vCPUs (AMD EPYC, Intel Xeon).", "r²SCAN+rVV10 search for the saddle and its two sides, in VASP, with the learned potential PET-MAD choosing the steps, 7 runs (104 atoms): 6,100 to 27,441 s each on 16 vCPUs (AMD EPYC, Intel Xeon).", "r²SCAN+rVV10 relaxation of the products, in VASP, with the learned potential PET-MAD choosing the steps, 7 runs (104 atoms): 691 to 2,612 s each on 16 vCPUs (AMD EPYC, Intel Xeon).", "single points in r²SCAN+rVV10, then rev-vdW-DF2, then r²SCAN, then PBE0-D3(BJ), in VASP, 23 runs (2 to 104 atoms): 162 to 13,448 s each on 16 vCPUs (AMD EPYC, Intel Xeon).", "r²SCAN+rVV10 vibrations of the reacting atoms, by finite differences, in VASP, 24 runs (102 to 104 atoms): 1,863 to 8,739 s each on 16 vCPUs (AMD EPYC, Intel Xeon).", "r²SCAN+rVV10 single points with no spin, opposed spins and as a triplet, in VASP, 12 runs (104 atoms): 1,217 to 2,880 s each on 16 vCPUs (AMD EPYC, Intel Xeon).", "r²SCAN+rVV10 relaxation of the film once the gas is taken out, in VASP, with the learned potential PET-MAD choosing the steps, 6 runs (102 atoms): 852 to 1,816 s each on 16 vCPUs (AMD EPYC, Intel Xeon).", "r²SCAN+rVV10 relaxation and vibrations of the free gas, in VASP (2 atoms): 198 s on 16 vCPUs (AMD EPYC)."]}